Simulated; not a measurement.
{"formula": "Cs2AgGdCl6", "space_group": "Fm-3m", "property": "magnetic ordering temperature, exchange couplings and magnons", "method": {"name": "r²SCAN+rVV10 fit to collinear orders' energies, with a classical Monte Carlo", "program": "The DFT code and UppASD 6.0.2", "known_error": "Our tests had too few crystals with such spins to give its error."}, "notes": ["These values belong to the calculated collinear order, which may well not be the real one, and another order would have others.", "The couplings are from the energies of collinear orders, with the relaxed crystal held. 8 runs were made, in cells of up to 40 atoms. The k-meshes have 9 to 27 points.", "The model leaves out anisotropy, which can hold a collinear order against a small gain.", "The Curie–Weiss temperature is much rougher than an ordering temperature, and can have the wrong sign where couplings compete.", "A coupling's neighbours are the number of such pairs that an atom of its first site has, on average.", "With the same couplings, quantum spins S would have mean-field and Curie–Weiss temperatures (S + 1)/S times as large as these classical ones.", "The model leaves out the spins' dipolar energy, which matters where they order at a few kelvin.", "The remaining notes are on the crystal's structure and ground state.", "The gap of a halide in r²SCAN+rVV10 is typically 25 to 35% too narrow, by our tests.", "r²SCAN+rVV10 can choose the wrong magnetic order, or give one to a crystal that really has none."], "caution": "Some of these results are doubtful; see the notes after them.", "structure": {"cell": {"a": 10.677}, "sites": [["Cs", "8c", 0.25, 0.25, 0.25], ["Ag", "4a", 0, 0, 0], ["Gd", "4b", 0.5, 0.5, 0.5], ["Cl", "24e", 0.2522, 0, 0]], "relaxed_in": "r²SCAN+rVV10", "starting_structure": "a calculated one from the Materials Project"}, "values": {"curie_temperature_K": null, "mean_field_temperature_K": null, "curie_weiss_temperature_K": -0.72, "model_keeps_the_order": false, "magnon_bandwidth_meV": null, "mean_spins_with_what_they_induce_μB": {"Gd": 7.0}, "chief_couplings": [{"pair": "Gd–Gd", "distance_Å": 7.55, "neighbours": 12, "J_meV": -0.02}]}, "ground_state": {"method": "r²SCAN+rVV10", "program": "dft", "energy_above_hull_meV_per_atom": 0, "magnetic_order": "ferromagnetic", "kind_of_order_is_decided_in_this_method": false}, "notes_on_the_results": {"notes": ["They are fitted to E = −Σ J e·e over pairs of unit vectors, so a positive J favours parallel spins. There is 1 coupling, out to 7.5 Å, which takes in those of longer bonds. The fit misses the energies by 0.00 meV per spin, where those energies span 0.13 meV per spin. One of the orders lies 0.13 meV per spin below the calculated order.", "All of one atom's couplings add up to: Gd −0.19 meV.", "Cooled in UppASD, the model ends in a spiral or canted state, 0.12 meV per spin below this order. In that state the Gd–Gd pairs at 7.55 Å that are parallel in this order have a mean cosine of −0.33.", "In a classical Monte Carlo (UppASD) the cooled state orders at 0.08 K, against 0.24 K in mean field. Since that state isn't the collinear order that was calculated, neither of its temperatures is given as a value. In one direction its order has next to no stiffness, since its layers or chains are hardly coupled or since couplings cancel, and a lone layer or chain of such spins never quite orders. So the Monte Carlo's figure is only an estimate: the temperature at which the order spreads across the finite sample that was simulated, or across one of its layers. Whether and where the real crystal orders would depend on its anisotropy and on quantum fluctuations, which are left out.", "The remaining notes are on the crystal's structure and ground state.", "The magnetic order is undecided, since the lowest states are too close to rank with confidence. The spins lie 7.5 Å or more apart and hardly couple, so they would be paramagnetic at all but the lowest temperatures."]}, "run_times": {"this_property": ["r²SCAN+rVV10 single point, 4 runs (20 atoms, spin-polarised): from 28 s (3×3×3 k-mesh) to 43 s (25 k-points) on 4 vCPUs (Intel Xeon), summing to 2.4 min.", "r²SCAN+rVV10 single point, 4 runs (40 atoms, spin-polarised): from 16 s to 34 s (both of those: 9 k-points) on 16 vCPUs (Intel Xeon), summing to 1.8 min.", "UppASD, classical Heisenberg Monte Carlo temperature scan with the model's ground state (1 spin and 6 couplings per cell, supercells of some thousands of spins): 32 s on 16 vCPUs (AMD EPYC).", "Together these used 47 vCPU-minutes."]}}